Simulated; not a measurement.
{"conductor": "RhSi (MnP type)", "space_group": "Pnma (62)", "shape": "a free-standing wire along [010]", "atoms_in_the_bare_cut's_repeat": "Rh10Si10", "nominal_diameter_nm_at_r²SCAN's_lattice": 1.06, "series": ["The wires of RhSi (MnP type) along [010]"], "about": "The ballistic conductance counts the channels that are open along the current, with the atoms at rest. It's the most that this perfect periodic structure could pass, with ideal contacts, and isn't a resistivity: a real line conducts far less once it's longer than a mean free path, and roughness can scatter its surface's states most.", "method": "Plane-wave PAW DFT in VASP, in r²SCAN, PBEsol, RPBE and PBEsol+SOC, at 450 eV, with the datasets Si and Rh_pv, about 11 Å of vacuum and no dipole correction. The structure is r²SCAN's, and in PBEsol and RPBE it's scaled evenly to that method's own bulk volume, without being relaxed again. PBEsol+SOC adds spin–orbit coupling to PBEsol's converged potential, without further self-consistency. The self-consistent run, which gives the work function, has a Gaussian smearing of 0.06 eV, and k-points that span 60 Å or more. In its fixed potential we took the bands and their slopes at 63 k-points in r²SCAN, on a mesh that is 3 times as fine near the Fermi level. Our own script then continued each level linearly across its cell of that mesh, found the chemical potential at 300 K, and averaged the number of open channels over the electrons' energies. The bulk's values are calculated likewise, along the same direction. The nominal diameter and cross-section are those of a cylinder that holds the conductor's atoms at the bulk's mean volume for an atom. The excess energy is at 0 K, over as much of the bulk crystal as its atoms make. 1 fΩ m² is 10⁻¹⁵ Ω m², and one quantum is 77.5 µS.", "structure_found_by": "Of the round cuts of about this diameter through the crystal, we took the one that breaks the fewest bonds for its girth and keeps near the formula, by a count of bonds and not by DFT. It keeps r²SCAN's bulk lattice along its axis, in the shortest repeat. PBEsol relaxed all its atoms, both as cut and from a shaken start with no symmetry. The shaken one ended no lower, to within 7 meV, so r²SCAN then relaxed the other. Longer repeats and other packings weren't searched, so it needn't be the lowest form, and a real wire might reconstruct or break up. r²SCAN's relaxation has 0.1 eV of smearing, and k-points that span 80 Å or more. With those it also tried a start with parallel moments and one with mixed signs. No moment of 0.1 μB stayed that lowers the cell by 3 meV. r²SCAN's final run at that structure had no spin and a conductance along [010] of 0.431 per fΩ m². Another start ended in a different state, 2.6 meV lower, with a largest moment of 0.12 μB. We then relaxed the wire once more from that start, with k-points that span 150 Å and the final run's smearing, and with each stage taking the last one's density. On those k-points it ended 4 meV below the earlier structure, which wasn't relaxed again, and on the final run's it lay 4 meV below the first state. The results are all at this last structure, where the other methods start from its moments, and take a start from larger ones only if it ends over 3 meV lower. Another magnetic order may be lower still.", "tests": "Our sums gave free electrons' exact conductance within 1% in one, two and three dimensions, but they can miscount at a node or a small gap, usually upwards, unless the mesh there is very fine. Several metals' bulk conductances are within about 1% of those that a second code, our DFT code, gave by another method, and CoSi's and CuAl2's within 3%. A finer mesh moved most tested bulks' by at most about 1%. In six wires, of Cu, Ru, Mo, NiAl, CoSi and NbAs, a cutoff of 600 eV, 5 Å more vacuum or denser k-points in the self-consistent run moved r²SCAN's conductance by at most 1.3%, its excess energy by 0.2% and its work function by 0.09 eV (2%). Two other settings matter more. ", "lab_check": "The conductance hasn't been checked against measurements. The work functions missed our check, on 24 clean faces of ten elements, in films of 1.5 nm or more, against Derry, Kern and Worth's recommended values (as arXiv:1902.07811 quotes them). On average r²SCAN's were 0.28 eV (5.9%) off, PBEsol's 0.20 eV (4.2%) and RPBE's 0.41 eV (8.7%), mostly too low, where our mark was 5%. Their changes between faces were 38 to 43% off, against a mark of 35%, though about 89% had the right sign.", "doubts": ["Some of these results are doubtful; see the notes after them."], "results": {"r²SCAN": {"ballistic_conductance_along": {"[010]": {"in_quanta_of_2e2_over_h": 5.0, "per_area_of_the_cross_section_per_fOhm_m2": 0.438, "the_bulk's_per_fOhm_m2": 0.377, "over_the_bulk's": 1.16, "quanta_with_the_chemical_potential_shifted_by_eV": {"-0.2": 5.44, "-0.1": 5.3, "+0.1": 5.69, "+0.2": 5.8}, "percent_in_the_up_spin": 54, "conductivity_over_the_bulk's_if_all_states_had_one_lifetime": 0.662}}, "density_of_states_at_the_chemical_potential_per_eV_and_atom_of_the_conductor": 0.57, "the_bulk's_density_of_states": 0.266, "work_function_eV": 4.47, "excess_energy_eV_per_atom": 0.759, "excess_energy_per_nominal_surface_J_m2": 2.36, "moments_in_the_atoms'_spheres_muB": {"least": -0.12, "most": 0.13, "sum": 0.2}}, "PBEsol": {"lengths_scaled_by": 0.9957, "ballistic_conductance_along": {"[010]": {"in_quanta_of_2e2_over_h": 5.23, "per_area_of_the_cross_section_per_fOhm_m2": 0.462, "the_bulk's_per_fOhm_m2": 0.382, "over_the_bulk's": 1.21, "quanta_with_the_chemical_potential_shifted_by_eV": {"-0.2": 5.69, "-0.1": 5.81, "+0.1": 5.99, "+0.2": 5.82}, "conductivity_over_the_bulk's_if_all_states_had_one_lifetime": 0.653}}, "density_of_states_at_the_chemical_potential_per_eV_and_atom_of_the_conductor": 0.708, "the_bulk's_density_of_states": 0.284, "work_function_eV": 4.55, "excess_energy_eV_per_atom": 0.797, "excess_energy_per_nominal_surface_J_m2": 2.5, "moments_in_the_atoms'_spheres_muB": "none"}, "RPBE": {"lengths_scaled_by": 1.0105, "ballistic_conductance_along": {"[010]": {"in_quanta_of_2e2_over_h": 4.97, "per_area_of_the_cross_section_per_fOhm_m2": 0.426, "the_bulk's_per_fOhm_m2": 0.365, "over_the_bulk's": 1.17, "quanta_with_the_chemical_potential_shifted_by_eV": {"-0.2": 5.61, "-0.1": 5.71, "+0.1": 5.7, "+0.2": 5.45}, "conductivity_over_the_bulk's_if_all_states_had_one_lifetime": 0.619}}, "density_of_states_at_the_chemical_potential_per_eV_and_atom_of_the_conductor": 0.689, "the_bulk's_density_of_states": 0.3, "work_function_eV": 4.35, "excess_energy_eV_per_atom": 0.631, "excess_energy_per_nominal_surface_J_m2": 1.92, "moments_in_the_atoms'_spheres_muB": "none"}, "PBEsol+SOC": {"lengths_scaled_by": 0.9957, "ballistic_conductance_along": {"[010]": {"in_quanta_of_2e2_over_h": 5.31, "per_area_of_the_cross_section_per_fOhm_m2": 0.469, "the_bulk's_per_fOhm_m2": 0.375, "over_the_bulk's": 1.25, "quanta_with_the_chemical_potential_shifted_by_eV": {"-0.2": 5.64, "-0.1": 5.85, "+0.1": 5.75, "+0.2": 5.55}, "conductivity_over_the_bulk's_if_all_states_had_one_lifetime": 0.68}}, "density_of_states_at_the_chemical_potential_per_eV_and_atom_of_the_conductor": 0.709, "the_bulk's_density_of_states": 0.286}}, "agreement_on_the_conductance_per_area": {"[010]": {"range_across_methods_as_percent_of_their_mean": 10, "it_is": "above the bulk's in every method"}}, "inside_the_wire": {"about": "In r²SCAN. The shares of the conductance along [010] weigh each state by its projections on the atoms' spheres, which favour d orbitals.", "a_bond_joins_atoms_of_the_ideal_cut_within_A": 2.89, "percent_of_the_bulk's_bonds_lost": 24, "mean_change_in_a_bond's_length_percent": -1.2, "widest_distance_across_between_nuclei_A": 9.2, "percent_of_atoms_that_lost_a_bond": 65, "percent_of_the_conductance_on_those": 79}, "structure_in_r²SCAN": {"repeat_A": [[3.0909, 0.0, 0.0]], "currents'_directions": {"[010]": [1.0, 0.0, 0.0]}, "atoms_A": [["Rh", 0.773, 4.981, 9.067], ["Si", 2.318, 6.791, 10.186], ["Si", 2.318, 3.941, 7.599], ["Rh", 2.318, 4.924, 11.567], ["Rh", 0.773, 7.749, 8.715], ["Si", 0.773, 6.16, 6.894], ["Si", 0.773, 3.187, 10.899], ["Rh", 0.773, 2.186, 8.717], ["Si", 0.773, 8.784, 10.944], ["Rh", 2.318, 7.709, 12.379], ["Si", 0.773, 6.004, 13.288], ["Rh", 2.318, 5.039, 5.428], ["Rh", 2.318, 7.833, 6.316], ["Si", 2.318, 1.251, 10.203], ["Rh", 2.318, 2.184, 12.36], ["Si", 2.318, 9.517, 7.887], ["Rh", 2.318, 2.008, 6.322], ["Si", 2.318, 4.089, 13.834], ["Rh", 0.773, 10.451, 9.316], ["Si", 0.773, 3.211, 5.142]], "their_moments_muB": [0.13, 0.0, 0.01, 0.0, 0.01, 0.0, 0.0, 0.0, 0.0, -0.12, 0.0, 0.03, 0.0, 0.0, -0.03, 0.0, 0.05, 0.0, 0.12, 0.0]}, "notes_on_the_results": {"doubts": ["It has moments in r²SCAN, unlike the bulk in these runs. r²SCAN tends to overestimate a metal's moments, so they may be too large or spurious.", "The methods differ by over half on the largest moment, which is part of their spread.", "In r²SCAN two starts ended in different states of the spins, and this is the lowest that we found."]}, "run_times": ["r²SCAN relaxation of a bulk crystal, in VASP, 2 runs (8 atoms): 137 to 360 s each on 16 vCPUs (AMD EPYC).", "r²SCAN bands of a bulk crystal, in VASP (8 atoms): 3,902 s on 32 vCPUs (AMD EPYC).", "PBEsol relaxation of a bulk crystal, in VASP, 2 runs (8 atoms): 53 to 428 s each on 16 vCPUs (AMD EPYC).", "PBEsol bands of a bulk crystal, in VASP (8 atoms): 1,360 s on 32 vCPUs (Intel Xeon).", "RPBE relaxation of a bulk crystal, in VASP, 2 runs (8 atoms): 86 to 319 s each on 16 vCPUs (AMD EPYC).", "RPBE bands of a bulk crystal, in VASP (8 atoms): 1,220 s on 32 vCPUs (AMD EPYC).", "PBEsol bands with spin–orbit coupling of a bulk crystal, in VASP (8 atoms): 7,324 s on 32 vCPUs (Intel Xeon).", "PBEsol relaxation of a wire, in VASP, 2 runs (20 atoms): 610 s each on 32 vCPUs (AMD EPYC, Intel Xeon).", "r²SCAN relaxation of a wire, in VASP (20 atoms): 685 s on 32 vCPUs (AMD EPYC).", "r²SCAN single point of a wire, in VASP, 5 runs (20 atoms): 547 to 767 s each on 32 vCPUs (AMD EPYC, Intel Xeon).", "r²SCAN bands of a wire, in VASP (20 atoms): 1,490 s on 32 vCPUs (Intel Xeon).", "r²SCAN single point of a bulk crystal, in VASP (8 atoms): 422 s on 16 vCPUs (AMD EPYC).", "PBEsol bands of a wire, in VASP, 2 runs (20 atoms): 733 to 1,206 s each on 32 vCPUs (AMD EPYC, Intel Xeon).", "PBEsol single point of a bulk crystal, in VASP (8 atoms): 179 s on 16 vCPUs (AMD EPYC).", "RPBE bands of a wire, in VASP, 2 runs (20 atoms): 867 to 1,459 s each on 32 vCPUs (AMD EPYC).", "RPBE single point of a bulk crystal, in VASP (8 atoms): 186 s on 16 vCPUs (AMD EPYC).", "PBEsol bands with spin–orbit coupling of a wire, in VASP, 2 runs (20 atoms): 2,920 to 3,048 s each on 32 vCPUs (AMD EPYC).", "r²SCAN relaxation and then bands of a wire, in VASP, 2 runs (20 atoms): 3,760 to 3,831 s each on 32 vCPUs (Intel Xeon).", "PBEsol single point of a wire, in VASP (20 atoms): 354 s on 32 vCPUs (AMD EPYC).", "RPBE single point of a wire, in VASP (20 atoms): 286 s on 32 vCPUs (AMD EPYC)."]}